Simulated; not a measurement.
{"formula": "La5Ir2", "space_group": "C2/c", "property": "vacancy", "of": {"defect": "La vacancy", "site": ["La", "8f", 0.2157, 0.064, 0.3294], "charge": 0}, "method": {"name": "r²SCAN supercell, relaxed in a fixed cell", "program": "dft", "known_error": "In 25 pure metals the vacancy's energy was 0.3 eV from the measured one on average and up to 1.1 eV off; no alloy or metallic compound was checked, and of magnetic compounds only two oxides, whose O vacancies were 0.3 and 0.9 eV too high."}, "notes": ["It is in a ferromagnetic supercell of 56 atoms that repeats every 10.1 Å.", "In the compound the chemical potential of La is at most its element's, and wherever it is lower, the vacancy costs less by as much.", "An element's sites are numbered in the order in which the structure lists them.", "The values leave out spin–orbit coupling."], "caution": "Some of these results are doubtful; see the notes after them.", "structure": {"cell": {"a": 17.014, "b": 6.845, "c": 7.393, "beta": 94.97}, "sites": [["La", "4e", 0, 0.0736, 0.25], ["La", "8f", 0.0912, 0.3935, 0.9095], ["La", "8f", 0.2157, 0.064, 0.3294], ["Ir", "8f", 0.1126, 0.2097, 0.5812]], "relaxed_in": "r²SCAN", "starting_structure": "a calculated one from the Materials Project"}, "values": {"formation_energy_with_its_atom_put_in_its_element_eV": 1.82, "the_same_with_no_atom_moved_eV": 2.59, "element_as": "double hcp La (space group P6_3/mmc)", "change_of_net_moment_muB": null}, "ground_state": {"method": "r²SCAN", "program": "dft", "energy_above_hull_meV_per_atom": 0, "magnetic_order": "ferromagnetic", "kind_of_order_is_decided_in_this_method": false}, "notes_on_the_results": {"notes": ["Those differ slightly, which adds to the error of any difference between the runs, and can by itself fail a check.", "Of the sites that DFT relaxed, the cheapest is La3.", "Relaxing moves the nearest atoms: 3 Ir by 0.23 to 0.42 Å outwards. The only distance that shortens by 0.4 Å or more, to under 3.6 Å, is Ir–La, from 3.69 to 3.21 Å.", "It changes the crystal's net moment by −2.98 μB. The supercell loses most of its net moment, so a lone defect's effect on the moment may be very different.", "A learned potential (PET-OMat) gave DFT its first guesses, and found no other low minimum by pushing the atoms around this vacancy. From the undistorted crystal, DFT reached the same energy. Also relaxed: La2, 0.12 eV higher (its largest move is La's 0.27 Å); La1, 0.25 eV higher (its largest move is La's 0.35 Å). Part of that comparison is only on the relaxation's coarser k-points.", "The remaining notes are on the crystal's structure and ground state.", "The magnetic order is undecided, since the lowest states are too close to rank with confidence. DFT often gives a metal weak moments that the real one lacks, so this one's may not be real."]}, "run_times": {"this_property": ["The learned potential PET-OMat, relaxations of a supercell with a vacancy (55 atoms, 3 defect positions): 61 s on 16 vCPUs (AMD EPYC).", "r²SCAN relaxation in a fixed cell, 6 runs (12 k-points, spin-polarised): from 11 min (55 atoms, 6 steps) to 35 min (55 atoms, 12 steps) on 16 vCPUs (AMD EPYC), summing to 2.1 h.", "r²SCAN single point, 4 runs (spin-polarised): from 68 s (14 atoms, 48 k-points) to 9.1 min (55 atoms, 12 k-points) on 16 vCPUs (AMD EPYC), summing to 24 min.", "r²SCAN single point, 2 runs (55 atoms, 96 k-points, spin-polarised): 23 to 45 min each on 32 vCPUs (AMD EPYC).", "r²SCAN single point (55 atoms, 12 k-points, spin-polarised): 75 min on 32 vCPUs (Intel Xeon).", "Together these used 117 vCPU-hours.", "Its runs, timed or not, include those on the perfect crystal, but not any shared ones behind its element's energy."]}}